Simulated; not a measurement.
{"series": "A molecule breaks one of a surface atom's bonds (the etchant: HI; the proton's relay: none; the surface: Si(111), with one H on each top Si atom; the site: 1; the atom's end groups at first: I; the kind of bond: one to the solid; the earlier steps' gas: HI)", "what_changes": "the number of earlier steps on that atom", "about": "These values are gathered from the members' own records, and the series may have further members that aren't given here. A pair of members is compared in the methods that have both. The methods disagree on it if two put it in opposite orders, each by more than any stated margin, and it's otherwise too close to tell if one is within that margin. Signs are counted likewise. A percentage is null where the mean size is within the margin. Agreement between methods doesn't show that they're right.", "quantities": [{"quantity": "the adsorption energy, in eV", "methods_and_checks": [{"for": ["0, (*Si)₃SiI, bond to *Si (a back bond)", "2, (*Si)SiI₃, bond to *Si (a back bond)"], "about": "Plane-wave PAW DFT on slabs in VASP 6.6.1, with no zero-point terms. A learned potential proposed the structures, r²SCAN+rVV10 converged them, and any other method is a single point on those. Where 17 saddles from the same search were set against experiments, mostly for small molecules on silicon and metals, r²SCAN+rVV10's energy from the gas was off by 0.38 eV on average (70% of their mean size), and too low in 16. Against seven measured activation energies of eliminations from silanes, halodisilanes and germanes in the gas, r²SCAN+rVV10 with zero-point terms was off by 0.18 eV on average (8%), and missed our mark on the changes between like reactions (0.28 eV off, or about 100% of their mean size). On those molecules ωB97M-V (7%) and CCSD(T) (5%) met our marks. The highest step of one atom's removal didn't predict the measured activation energies of eight whole etches of Si and SiO₂, and missed our mark. Three of those, all by halogens or their atoms, had a stage for which no path to a stable product was found, and the other five were off by 0.8 eV on average (about 80%). These checks, and any counts of repeated searches, are from calculations in our DFT code, another code. The quickest 26 of 28 steps that were searched afresh in both codes had the same sort of outcome, though in one a search found only a part of the path. Their r²SCAN+rVV10 barriers and other energies differed by a mean 0.018 eV (under 2%), and by at most 0.05 eV but for two reaction energies (0.13 and 0.28 eV), whose searches probably found different products. The other 2 weren't compared. RPBE has no dispersion term, so can put a state that dispersion binds, as it does a large adsorbed molecule, far too high. The methods' agreement is therefore also counted without it. A value “on a cluster” is a hybrid's on the slab, corrected to the named method on a cluster that is cut from it, and so isn't independent of that hybrid's."}, {"for": ["1, (*Si)₂SiI₂, bond to *Si (a back bond)"], "about": "Plane-wave PAW DFT on slabs in VASP 6.6.1, with no zero-point terms. A learned potential proposed the structures, r²SCAN+rVV10 converged them, and any other method is a single point on those. Where 17 saddles from the same search were set against experiments, mostly for small molecules on silicon and metals, r²SCAN+rVV10's energy from the gas was off by 0.38 eV on average (70% of their mean size), and too low in 16. Against seven measured activation energies of eliminations from silanes, halodisilanes and germanes in the gas, r²SCAN+rVV10 with zero-point terms was off by 0.18 eV on average (8%), and missed our mark on the changes between like reactions (0.28 eV off, or about 100% of their mean size). On those molecules ωB97M-V (7%) and CCSD(T) (5%) met our marks. The highest step of one atom's removal didn't predict the measured activation energies of eight whole etches of Si and SiO₂, and missed our mark. Three of those, all by halogens or their atoms, had a stage for which no path to a stable product was found, and the other five were off by 0.8 eV on average (about 80%). These checks, and any counts of repeated searches, are from calculations in our DFT code, another code. The quickest 26 of 28 steps that were searched afresh in both codes had the same sort of outcome, though in one a search found only a part of the path. Their r²SCAN+rVV10 barriers and other energies differed by a mean 0.018 eV (under 2%), and by at most 0.05 eV but for two reaction energies (0.13 and 0.28 eV), whose searches probably found different products. The other 2 weren't compared. RPBE has no dispersion term, so can put a state that dispersion binds, as it does a large adsorbed molecule, far too high. The methods' agreement is therefore also counted without it."}], "members": [{"member": "0, (*Si)₃SiI, bond to *Si (a back bond)", "r²SCAN+rVV10": -0.2, "CCSD(T) on a cluster": -0.23, "HSE06-D3(BJ)": -0.31, "rev-vdW-DF2": -0.23, "RPBE": 0.06, "ωB97M-V on a cluster": -0.24}, {"member": "1, (*Si)₂SiI₂, bond to *Si (a back bond)", "note": "Its own record lists a doubt.", "r²SCAN+rVV10": -0.24, "HSE06-D3(BJ)": -0.36, "rev-vdW-DF2": -0.28, "RPBE": 0.05}, {"member": "2, (*Si)SiI₃, bond to *Si (a back bond)", "note": "Its own record lists a doubt. Earlier steps left its group in a pit, and the value includes the relief of any strain there. The surface after the step has H78 on the far side of Si45 from the bond that parted.", "r²SCAN+rVV10": -0.24, "HSE06-D3(BJ)": -0.36, "rev-vdW-DF2": -0.28, "RPBE": 0.06, "ωB97M-V on a cluster": -0.3}], "agreement": {"margin": 0.03, "all methods but CCSD(T) on a cluster and RPBE and ωB97M-V on a cluster": {"on_each_member's_sign": {"agree": 3, "disagree": 0}, "on_each_pair's_order": {"agree": 2, "disagree": 0, "too_close_to_tell": 1}}, "all methods": {"on_each_member's_sign": {"agree": 0, "disagree": 3}, "on_each_pair's_order": {"agree": 0, "disagree": 0, "too_close_to_tell": 3}}, "HSE06-D3(BJ) against r²SCAN+rVV10": {"on_each_member's_sign": {"agree": 3, "disagree": 0}, "on_each_pair's_order": {"agree": 2, "disagree": 0, "too_close_to_tell": 1}, "mean_difference": -0.117, "mean_absolute_difference_as_percent_of_the_mean_size": 51.5, "mean_absolute_difference_in_changes_between_members_as_percent_of_their_mean_size": null}, "rev-vdW-DF2 against r²SCAN+rVV10": {"on_each_member's_sign": {"agree": 3, "disagree": 0}, "on_each_pair's_order": {"agree": 2, "disagree": 0, "too_close_to_tell": 1}, "mean_difference": -0.0367, "mean_absolute_difference_as_percent_of_the_mean_size": 16.2, "mean_absolute_difference_in_changes_between_members_as_percent_of_their_mean_size": null}, "RPBE against r²SCAN+rVV10": {"on_each_member's_sign": {"agree": 0, "disagree": 3}, "on_each_pair's_order": {"agree": 0, "disagree": 0, "too_close_to_tell": 3}, "mean_difference": 0.283, "mean_absolute_difference_as_percent_of_the_mean_size": 125.0, "mean_absolute_difference_in_changes_between_members_as_percent_of_their_mean_size": null}, "ωB97M-V on a cluster against r²SCAN+rVV10": {"on_each_member's_sign": {"agree": 2, "disagree": 0}, "on_each_pair's_order": {"agree": 1, "disagree": 0}, "mean_difference": -0.05, "mean_absolute_difference_as_percent_of_the_mean_size": 22.7, "mean_absolute_difference_in_changes_between_members_as_percent_of_their_mean_size": 50.0}}}, {"quantity": "the reaction energy, in eV", "methods_and_checks": [{"for": ["0, (*Si)₃SiI, bond to *Si (a back bond)", "2, (*Si)SiI₃, bond to *Si (a back bond)"], "about": "Plane-wave PAW DFT on slabs in VASP 6.6.1, with no zero-point terms. A learned potential proposed the structures, r²SCAN+rVV10 converged them, and any other method is a single point on those. Where 17 saddles from the same search were set against experiments, mostly for small molecules on silicon and metals, r²SCAN+rVV10's energy from the gas was off by 0.38 eV on average (70% of their mean size), and too low in 16. Against seven measured activation energies of eliminations from silanes, halodisilanes and germanes in the gas, r²SCAN+rVV10 with zero-point terms was off by 0.18 eV on average (8%), and missed our mark on the changes between like reactions (0.28 eV off, or about 100% of their mean size). On those molecules ωB97M-V (7%) and CCSD(T) (5%) met our marks. The highest step of one atom's removal didn't predict the measured activation energies of eight whole etches of Si and SiO₂, and missed our mark. Three of those, all by halogens or their atoms, had a stage for which no path to a stable product was found, and the other five were off by 0.8 eV on average (about 80%). These checks, and any counts of repeated searches, are from calculations in our DFT code, another code. The quickest 26 of 28 steps that were searched afresh in both codes had the same sort of outcome, though in one a search found only a part of the path. Their r²SCAN+rVV10 barriers and other energies differed by a mean 0.018 eV (under 2%), and by at most 0.05 eV but for two reaction energies (0.13 and 0.28 eV), whose searches probably found different products. The other 2 weren't compared. RPBE has no dispersion term, so can put a state that dispersion binds, as it does a large adsorbed molecule, far too high. The methods' agreement is therefore also counted without it. A value “on a cluster” is a hybrid's on the slab, corrected to the named method on a cluster that is cut from it, and so isn't independent of that hybrid's."}, {"for": ["1, (*Si)₂SiI₂, bond to *Si (a back bond)"], "about": "Plane-wave PAW DFT on slabs in VASP 6.6.1, with no zero-point terms. A learned potential proposed the structures, r²SCAN+rVV10 converged them, and any other method is a single point on those. Where 17 saddles from the same search were set against experiments, mostly for small molecules on silicon and metals, r²SCAN+rVV10's energy from the gas was off by 0.38 eV on average (70% of their mean size), and too low in 16. Against seven measured activation energies of eliminations from silanes, halodisilanes and germanes in the gas, r²SCAN+rVV10 with zero-point terms was off by 0.18 eV on average (8%), and missed our mark on the changes between like reactions (0.28 eV off, or about 100% of their mean size). On those molecules ωB97M-V (7%) and CCSD(T) (5%) met our marks. The highest step of one atom's removal didn't predict the measured activation energies of eight whole etches of Si and SiO₂, and missed our mark. Three of those, all by halogens or their atoms, had a stage for which no path to a stable product was found, and the other five were off by 0.8 eV on average (about 80%). These checks, and any counts of repeated searches, are from calculations in our DFT code, another code. The quickest 26 of 28 steps that were searched afresh in both codes had the same sort of outcome, though in one a search found only a part of the path. Their r²SCAN+rVV10 barriers and other energies differed by a mean 0.018 eV (under 2%), and by at most 0.05 eV but for two reaction energies (0.13 and 0.28 eV), whose searches probably found different products. The other 2 weren't compared. RPBE has no dispersion term, so can put a state that dispersion binds, as it does a large adsorbed molecule, far too high. The methods' agreement is therefore also counted without it."}], "members": [{"member": "0, (*Si)₃SiI, bond to *Si (a back bond)", "r²SCAN+rVV10": 0.76, "CCSD(T) on a cluster": 0.71, "HSE06-D3(BJ)": 0.59, "rev-vdW-DF2": 0.62, "RPBE": 1.33, "ωB97M-V on a cluster": 0.59}, {"member": "1, (*Si)₂SiI₂, bond to *Si (a back bond)", "note": "Its own record lists a doubt. It's to the lowest product found.", "r²SCAN+rVV10": -0.28, "HSE06-D3(BJ)": -0.29, "rev-vdW-DF2": -0.28, "RPBE": 0.16}, {"member": "2, (*Si)SiI₃, bond to *Si (a back bond)", "note": "Its own record lists a doubt. Earlier steps left its group in a pit, and the value includes the relief of any strain there. It's to the lowest product found. The path's own is -0.49 eV in r²SCAN+rVV10.", "r²SCAN+rVV10": -1.3, "HSE06-D3(BJ)": -0.89, "rev-vdW-DF2": -1.01, "RPBE": -2.16}], "agreement": {"margin": 0.03, "all methods but CCSD(T) on a cluster and RPBE and ωB97M-V on a cluster": {"on_each_member's_sign": {"agree": 3, "disagree": 0}, "on_each_pair's_order": {"agree": 3, "disagree": 0}}, "all methods": {"on_each_member's_sign": {"agree": 2, "disagree": 1}, "on_each_pair's_order": {"agree": 3, "disagree": 0}}, "HSE06-D3(BJ) against r²SCAN+rVV10": {"on_each_member's_sign": {"agree": 3, "disagree": 0}, "on_each_pair's_order": {"agree": 3, "disagree": 0}, "mean_difference": 0.0767, "mean_absolute_difference_as_percent_of_the_mean_size": 25.2, "mean_absolute_difference_in_changes_between_members_as_percent_of_their_mean_size": 28.2}, "rev-vdW-DF2 against r²SCAN+rVV10": {"on_each_member's_sign": {"agree": 3, "disagree": 0}, "on_each_pair's_order": {"agree": 3, "disagree": 0}, "mean_difference": 0.05, "mean_absolute_difference_as_percent_of_the_mean_size": 18.4, "mean_absolute_difference_in_changes_between_members_as_percent_of_their_mean_size": 20.9}, "RPBE against r²SCAN+rVV10": {"on_each_member's_sign": {"agree": 2, "disagree": 1}, "on_each_pair's_order": {"agree": 3, "disagree": 0}, "mean_difference": 0.05, "mean_absolute_difference_as_percent_of_the_mean_size": 79.9, "mean_absolute_difference_in_changes_between_members_as_percent_of_their_mean_size": 69.4}}}]}